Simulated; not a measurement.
{"formula": "LiSbPo2", "space_group": "C2/c", "property": "optical response and colour of a metal", "method": {"name": "r²SCAN+rVV10", "program": "dft", "known_error": "In our tests on 21 metals, its reflectance near 633 nm missed the measured one by 4 percentage points in the median, but by 19 to 28 in copper, TiN and AuAl₂, and in an earlier test by 38 in VN."}, "notes": ["The spectrum is that of independent particles, without local fields or spin–orbit coupling. The free electrons' damping isn't calculated, but taken as 0.1 eV. The transitions between bands are smeared by 0.1 eV, and their lifetimes, which would smooth peaks and dips, are left out.", "A reflectance is a flat surface's at normal incidence, and the colour is that of its mirror reflection in daylight. They and ε are means over polarisations. The film is free-standing and has that mean ε, and the sunlight is AM1.5G. The sphere is far smaller than the wavelength, and a value for a range is a mean over photon energy.", "The lowest plasmon is taken as the first energy at which ε₁ rises through zero with an ε₂ under 2, or under 5 if that zero is sharp. The strongest peak of energy loss can lie far higher. Over 8 eV ε₁ often grazes zero, so the plasmon can be many eV wide, and another zero could have counted. Its energy hasn't been tested against measurement.", "The remaining notes are on the crystal's structure and ground state.", "Nearly all the compounds of Po from which the hull is built are copies of like elements' compounds, so a missing competing phase is likelier than usual."], "values": {"unscreened_plasma_energy_of_free_electrons_eV": 1.9, "least_unscreened_plasma_energy_over_polarisations_eV": 1.05, "polarisation_of_plasmon_and_onset": "in the direction in which the crystal conducts best", "lowest_plasmon_eV": 14.74, "interband_onset_eV": null, "reflectance_percent": {"450 nm": 66, "550 nm": 70, "633 nm": 63, "650 nm": 62}, "permittivity_at_633_nm": {"ε1": 1.1, "ε2": 36}, "interband_ε2": {"0.5 eV": 33, "0.75 eV": 33, "1 eV": 36, "1.25 eV": 35, "1.5 eV": 26, "2 eV": 36, "3 eV": 10, "5 eV": 5.4}, "colour_CIELAB": {"L*": 86, "a*": -3, "b*": 2, "C*": 4}, "sunlight_absorbed_by_an_opaque_piece_percent": 37, "daylight_through_a_10_nm_film_percent": 15, "width_of_hyperbolic_range_eV": 0.0, "absorption_of_a_small_sphere_in_water_um2_per_um3": {"400 to 700 nm": 16, "700 to 1350 nm": 3.3}, "mean_interband_ε2_from_800_to_2500_nm": 33}, "structure": {"cell": {"a": 8.724, "b": 8.914, "c": 7.653, "beta": 124.14}, "sites": [["Li", "4e", 0, 0.1166, 0.25], ["Sb", "4e", 0, 0.6498, 0.25], ["Po", "8f", 0.2566, 0.1315, 0.7505]], "relaxed_in": "r²SCAN+rVV10", "starting_structure": "a guess, made by putting other elements into another crystal's structure, with its cell estimated from like compounds, by learned potentials and a fit to DFT's volumes"}, "ground_state": {"method": "r²SCAN+rVV10", "program": "dft", "energy_above_hull_meV_per_atom": 45, "magnetic_order": "none"}, "notes_on_the_results": {"notes": ["The free electrons' plasma energy is 1.90 eV (2.3 at 4° from a, 2.1 along b and 1.0 nearly perpendicular to the ab plane). The plasmon is given for light polarised in the direction in which the crystal conducts best. That polarisation's ε₁ first rises through zero at 0.50 eV, but with an ε₂ of 51 that is too damped to count as a plasmon. The lowest zero that is sharp, or has little loss, is the plasmon at 14.74 eV.", "Up to 8 eV, the mean ε₂ of the transitions between bands has local peaks of 40 at 1.1 eV, 36 at 2.0 eV and 6.6 at 5.2 eV. For light polarised in the direction in which the crystal conducts best, the ε₂ of the transitions between bands is already over 1 at 0.3 eV, the lowest energy that is looked at, so no onset is given. A clear window, in which it stays under 1 just above the plasmon, is looked for only where the plasmon lies under 5 eV.", "At 633 nm, by axis, ε is −8.1 + 29i at 6° from a, −3.4 + 25i along b and 15 + 53i nearly perpendicular to the ab plane. Depending on the polarisation, the reflectance runs from 60 to 65%, a contrast of 5 points.", "Between 0.5 and 5 eV, a small sphere of it in water absorbs with its most prominent peak at 4.84 eV, where its cross-section for each volume is 103 μm² per μm³ and ε is −3.2 + 2.0i for the polarisation that absorbs most. The sphere's plasmon needs ε₁ near −3.5 and a small ε₂.", "From 4.25 eV to 5.58 eV, ε₁ is negative for one polarisation and positive for another, and that is the widest of several such stretches. But to count as hyperbolic it has to be larger in size than ε₂ in both, and no such range is 0.05 eV wide. Within that stretch it comes nearest at 4.88 eV, where ε is −2.9 + 2.0i nearly perpendicular to the ab plane and 4.1 + 4.4i along b.", "The remaining notes are on the crystal's structure and ground state.", "Spin–orbit coupling takes the ground state's density of states at the Fermi level from 0.12 to 0.17 per eV per atom."]}, "run_times": {"this_property": ["r²SCAN+rVV10 single point with independent-particle optics (8 atoms, 245 k-points, 67 empty bands, k·p interpolation between the k-points): 28 min on 16 vCPUs (Intel Xeon)."]}}